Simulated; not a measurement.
{"formula": "Nb3Cr3C", "space_group": "Fd-3m", "property": "vacancy", "of": {"defect": "C vacancy", "charge": 0}, "method": {"name": "r²SCAN supercell, relaxed in a fixed cell", "program": "dft", "known_error": "In 25 pure metals the vacancy's energy was 0.3 eV from the measured one on average and up to 1.1 eV off; no alloy or metallic compound was checked, and of magnetic compounds only two oxides, whose O vacancies were 0.3 and 0.9 eV too high."}, "notes": ["Those differ slightly, which adds to the error of any difference between the runs, and can by itself fail a check.", "The remaining notes are on the crystal's structure and ground state.", "r²SCAN puts the magnetic metals Cr, Fe and Co too low in energy beside many of their compounds, so one that has been made can seem unstable, most of all where that element is among its competing phases."], "values": {"formation_energy_with_its_atom_put_in_its_element_eV": null, "element_as": null, "change_of_net_moment_muB": null}, "structure": {"origin_choice": 2, "cell": {"a": 11.498}, "sites": [["Nb", "48f", 0.4326, 0.125, 0.125], ["Cr", "16c", 0, 0, 0], ["Cr", "32e", 0.2034, 0.2034, 0.2034], ["C", "16d", 0.5, 0.5, 0.5]], "relaxed_in": "r²SCAN", "starting_structure": "a calculated one from the Materials Project"}, "ground_state": {"method": "r²SCAN", "program": "dft", "energy_above_hull_meV_per_atom": 139, "magnetic_order": "none"}, "notes_on_the_results": {"notes": ["Its energy isn't settled. It changes the moments of atoms over 5.0 Å away by up to 1.4 μB, so either its own holes or electrons have settled far from it, or the whole supercell has turned magnetic. In a supercell of 56 atoms that repeats every 8.1 Å, the calculation gave 2.11 eV for the vacancy, against graphite (space group P6_3/mmc). A lone vacancy's energy in this crystal may be very different, so nothing here counts as a value. A learned potential (PET-OMat) gave DFT its first guess."]}, "run_times": {"this_property": ["The learned potential PET-OMat, relaxations of a supercell with a vacancy (55 atoms, 1 defect position): 38 s on 16 vCPUs (AMD EPYC).", "r²SCAN relaxation in a fixed cell, 4 runs (25 k-points): from 32 s (55 atoms, 4 steps) to 4.8 min (55 atoms, spin-polarised, 5 steps) on 16 vCPUs (AMD EPYC), summing to 8.3 min.", "r²SCAN single point, 4 runs: from 1.9 min (55 atoms, 25 k-points, spin-polarised) to 12 min (55 atoms, 196 k-points, spin-polarised) on 16 vCPUs (AMD EPYC), summing to 19 min.", "r²SCAN single point (28 atoms, 50 k-points): 17 s on 4 vCPUs (Intel Xeon 6975P-C).", "r²SCAN single point, with its SCF unconverged (55 atoms, 25 k-points, spin-polarised): 11 min on 16 vCPUs (AMD EPYC).", "r²SCAN single point (55 atoms, 25 k-points, spin-polarised): 21 min on 32 vCPUs (AMD EPYC).", "Together these used 21 vCPU-hours.", "Its runs, timed or not, include those on the perfect crystal, but not any shared ones behind its element's energy."]}}